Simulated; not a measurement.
{"step": "CH3CH(CH3)C(CH3)CH3* → CH3C(CH3)C(CH3)CH3* + H*", "face": "RuAl(100)", "about": "Part of a network of reactions for the thermal atomic layer deposition of RuAl on itself. The slab was cut from the crystal at rev-vdW-DF2's lattice (a = 2.993 Å), and is 8.8 Å thick, with its lowest 57% of atoms held and Al outermost. In rev-vdW-DF2 it had the lowest surface energy of 8 endings of 5 low-index faces that aren't polar, each in its smallest cell, at chemical potentials midway between those of the film's equilibria with its two neighbouring solids. In rev-vdW-DF2's tests of this slab with Cl, CO and an adatom, a finer k-mesh than the energies' moved an energy of adsorption by up to 0.02 eV (0.9%), a wider cell (where the site was the same) by 0.02 eV (0.9%), and more held layers by 0.02 eV (1.2%), where the percentages are of those energies' mean size.", "method": "Plane-wave PAW DFT in our DFT code. rev-vdW-DF2 made the structures and vibrations, from starts that learned potentials proposed, and r²SCAN+rVV10, optB88-vdW and RPBE are single points on those structures. optB88-vdW is close kin to rev-vdW-DF2, so their agreement shows little, and RPBE has no dispersion, so it binds large fragments too weakly. A star marks what is adsorbed. Each fragment is alone in its cell on a clean face, where a film that grows is crowded and rough. Energies are electronic, with no zero-point energy unless they say so. The slab is Al48Ru36, with its lowest 48 atoms held, in a cell of 1.07 nm² by 27.5 Å, with a dipole correction. Its k-mesh is 2×2 shifted for structures and 3×3 for energies, which are extrapolated from a Gaussian smearing of 0.2 eV. Each energy had a search for lower electronic states. rev-vdW-DF2's also tested for a magnet, and the other methods have spin only where it found one. Wavenumbers are with the slab held still, so by the reduced mass the stretch of a bond to one of its atoms is too low, by up to about half where that atom is much the lighter. Reactants and products are each at their lowest found, and apart, from runs that aren't among those timed here. Atoms count as bonded within 1.22 times the sum of their covalent radii plus 0.1 Å, and hollows of different stacking aren't told apart.", "search": "The learned potential PET-MAD began 18 scans and 40 guesses with the bonds half made, and refined the lowest, which it also tried at 24 other places. Another learned potential climbed from 32 copies of the lowest tops. DFT tried 2 of the lowest paths, and a lower one may exist. Moves between sites and conformers are taken to be faster than the step. One calculator jumped between all these structures, which is the likely cause of any warning on its trajectory's energy.", "known_errors": ["Against 15 barriers of small molecules on Ru, Rh, Ir and NiAl, derived from measurements (three are those of functionals that match molecular beams, one of them RPBE), the mean absolute error was 0.41 eV (46% of the mean size) in rev-vdW-DF2, 0.50 (55%) in r²SCAN+rVV10, 0.35 (39%) in optB88-vdW and 0.16 (18%) in RPBE. On average rev-vdW-DF2 put the 7 from the gas 0.56 eV (77%) too low, the 5 splittings on the surface 0.29 eV (31%) too low and the 3 recombinations 0.28 eV (22%) too high. In rev-vdW-DF2, 29 differences between them of over 0.2 eV (0.87 on average) were 58% off, and 86% had the right sign. So rev-vdW-DF2 missed our pass mark (0.2 eV and 25%, with differences under 50% off and 85% right in sign). RPBE met it. Trends between faces are barely tested. No measured case had a halogen, a precursor or a large ligand, or was on Mo or a silicide.", "A random 162 steps were searched again on PET-MAD alone, about three times as hard and from another seed. In rev-vdW-DF2 its top was over 0.1 eV lower (about 14% of a typical barrier) in 24, and that much higher in 11. Only 10 of the lower ones were converged saddles that lead to the products, and those were at most 0.5 eV lower.", "As a test of the program alone, VASP made r²SCAN+rVV10 single points on the same structures for 1099 steps of smaller fragments without spin. Its barriers differed from our DFT code's by a mean 0.004 eV (0.6% of their mean size), and by at most 0.03."], "outcome": "The top is a saddle that was converged on DFT's forces, with a negative curvature along its mode. DFT relaxations from its two sides gave the structures before and after it. Those could stop at 0.05 eV/Å, so either may be a shelf and no true minimum.", "top_above_the_reactants_eV": {"rev-vdW-DF2": 1.01, "r²SCAN+rVV10": 1.1, "optB88-vdW": 0.98, "RPBE": 1.01, "range": "0.12 eV, 12% of their mean size (0.12 eV without RPBE)"}, "reaction_energy_eV": {"rev-vdW-DF2": 0.47, "r²SCAN+rVV10": 0.76, "optB88-vdW": 0.38, "RPBE": 0.57, "range": "0.38 eV, 70% of their mean size (0.38 eV without RPBE)", "signs": "agree"}, "rates": {"about": "By transition-state theory, at kT/h over the highest in free energy of the top and the two sides, with no tunnelling, diffusion or count of equivalent paths. Where two fragments meet, a constant is per site, and is to be multiplied by both coverages. The adsorbate's atoms vibrate harmonically on a rigid slab, with imaginary modes and those under 50 cm⁻¹ raised to that, which understates the entropy of what is loosely bound.", "°C": [200, 300, 400], "forward": {"rev-vdW-DF2_zero_point_change_to_the_top_eV": -0.13, "rev-vdW-DF2_prefactor_over_the_top_at_300_°C_per_s": "9.9e+12", "log10_rate_constant_per_s": {"rev-vdW-DF2": [3.6, 5.3, 6.5], "r²SCAN+rVV10": [2.5, 4.4, 5.8], "optB88-vdW": [3.8, 5.5, 6.7], "RPBE": [3.5, 5.2, 6.5], "range": [1.3, 1.1, 0.9], "range_without_RPBE": [1.3, 1.1, 0.9]}}, "backward": {"rev-vdW-DF2_zero_point_change_to_the_top_eV": 0.04, "rev-vdW-DF2_prefactor_over_the_top_at_300_°C_per_s": "2.8e+13", "log10_rate_constant_per_s": {"rev-vdW-DF2": [7.3, 8.4, 9.2], "r²SCAN+rVV10": [9.3, 10.1, 10.6], "optB88-vdW": [6.6, 7.8, 8.7], "RPBE": [8.3, 9.2, 9.9], "range": [2.7, 2.3, 1.9], "range_without_RPBE": [2.7, 2.3, 1.9]}}}, "in_rev-vdW-DF2": {"apart": {"CH3CH(CH3)C(CH3)CH3*": "C to 1 Al", "CH3C(CH3)C(CH3)CH3*": "C to 1 Al (×2)", "H*": "H to 1 Al"}, "along_the_path": {"before": {"eV_against_the_top_on_the_structures_mesh": -0.9, "parting_C10–H11_Å": 1.14, "bonded": "C to 1 Al; H to 1 Al"}, "top": {"eV_against_the_top_on_the_structures_mesh": 0.0, "parting_C10–H11_Å": 1.87, "bonded": "C to 1 Al; H to 1 Al"}, "after": {"eV_against_the_top_on_the_structures_mesh": -0.46, "parting_C10–H11_Å": 4.07, "bonded": "H to 1 Al"}}, "at_the_top": {"bonds_to_the_slab_Å": {"C5–Al(s)": [2.5], "H11–Al(s)": [1.64]}, "own_bonds_Å": {"C1–C5": 1.52, "C5–C6": 1.52, "C5–C10": 1.41, "C10–C12": 1.5, "C10–C16": 1.5}, "bader_charge_e": -0.9, "bader_charges_e": {"C1": 0.02, "C5": -0.26, "C6": 0.02, "C10": 0.02, "C12": 0.04, "C16": 0.03}, "work_function_eV": {"clean": 3.36, "with_it": 3.1}, "largest_move_of_a_slab_atom_Å": 0.2, "wavenumbers_cm-1": "378i 39 54 74 144 150 169 205 233 244 261 264 336 389 403 432 468 539 699 715 852 908 923 975 977 990 1026 1031 1115 1145 1242 1337 1343 1344 1360 1385 1401 1410 1416 1422 1423 1432 1448 1460 1671 2876 2880 2887 2892 2944 2946 2961 2961 2975 2979 3022 3027", "structure_Å": "C1 0.00 0.00 2.98; H2 0.48 -0.93 2.64; H3 0.53 0.84 2.49; H4 0.19 0.08 4.07; C5 -1.50 0.05 2.70; C6 -2.06 1.44 2.98; H7 -1.46 2.22 2.49; H8 -2.05 1.64 4.07; H9 -3.10 1.58 2.64; C10 -2.27 -1.06 3.11; H11 -3.00 -2.15 1.78; C12 -1.58 -2.30 3.60; H13 -2.29 -3.12 3.76; H14 -0.80 -2.65 2.91; H15 -1.07 -2.08 4.57; C16 -3.68 -0.85 3.59; H17 -4.27 -0.25 2.88; H18 -3.66 -0.29 4.55; H19 -4.20 -1.80 3.74; Al(s) -1.53 0.04 0.20; Al(s) -3.17 -2.42 0.17"}}, "run_times": ["a search for a fragment's poses with the learned potential PET-MAD (103 atoms): 781 s on 16 vCPUs (AMD EPYC).", "a search for a step's saddles with the learned potential PET-MAD (103 atoms): 1,856 s on 16 vCPUs (AMD EPYC).", "rev-vdW-DF2 search for a saddle and its ends in our DFT code, with the learned potential PET-MAD choosing the steps (103 atoms): 843 s on 16 vCPUs (AMD EPYC).", "rev-vdW-DF2 relaxation of a slab in our DFT code (84 atoms): 28 s on 16 vCPUs (AMD EPYC).", "rev-vdW-DF2 single point on a slab in our DFT code, with a search for lower electronic states, 3 runs (84 to 103 atoms): 16 to 304 s each on 16 vCPUs (AMD EPYC).", "r²SCAN+rVV10 single point on a slab in our DFT code, with a search for lower electronic states, 2 runs (84 to 103 atoms): 105 to 265 s each on 16 vCPUs (AMD EPYC).", "optB88-vdW single point on a slab in our DFT code, with a search for lower electronic states, 2 runs (84 to 103 atoms): 30 to 64 s each on 16 vCPUs (AMD EPYC).", "RPBE single point on a slab in our DFT code, with a search for lower electronic states, 2 runs (84 to 103 atoms): 25 to 51 s each on 16 vCPUs (AMD EPYC).", "searches for saddles and their ends with a learned potential, and not DFT (103 atoms): 11 s on one shared H100.", "rev-vdW-DF2 force constants of an adsorbate by finite differences in our DFT code, 4 runs (103 atoms): 443 to 640 s each on 16 vCPUs (AMD EPYC)."]}